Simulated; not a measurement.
{"formula": "InAl(BO3)2", "space_group": "R-3", "property": "electronic permittivity and Born charges", "method": {"name": "HSE06 perturbation theory, with the ions held, on the structure from r²SCAN", "program": "dft", "known_error": "In our tests of HSE06 on 19 crystals without moments, the electronic permittivity was typically 2% from the measured one, and at worst 35% too low."}, "notes": ["The indices and the reflectance, at normal incidence, hold well below the gap and above the vibrations, and the polarisability is by Clausius and Mossotti's relation. A single permittivity is a mean over directions, and the single index and the reflectance follow from the mean electronic permittivity. The principal indices are listed lowest first, and the birefringence is their spread.", "Tensors have x along a and y in the plane of a and b, and a Born tensor is that of the atom at its site's listed position, with a row for each direction of the field.", "The structure's stability wasn't tested in HSE06.", "The remaining notes are on the crystal's structure and ground state.", "The gap in r²SCAN is typically 20 to 30% too narrow, by our tests."], "values": {"electronic_permittivity": 3.19, "refractive_index": 1.79, "principal_refractive_indices": [1.729, 1.816, 1.816], "birefringence": 0.087, "reflectance_below_the_gap": 0.08, "electronic_polarisability_Å3_per_formula_unit": 9.2, "electronic_permittivity_tensor": [[3.3, 0, 0], [0, 3.3, 0], [0, 0, 2.99]], "born_charges_e": [{"site": "In", "mean": 3.49, "tensor": [[3.5, 0.18, 0], [-0.18, 3.5, 0], [0, 0, 3.45]]}, {"site": "Al", "mean": 3.27, "tensor": [[3.29, -0.03, 0], [0.03, 3.29, 0], [0, 0, 3.25]]}, {"site": "B", "mean": 2.22, "tensor": [[2.82, -0.24, 0], [0.24, 2.82, 0], [0, 0, 1.02]]}, {"site": "O", "mean": -1.87, "tensor": [[-1.91, -0.34, -0.28], [-0.45, -2.24, 0.2], [-0.23, 0.13, -1.46]]}]}, "structure": {"cell": {"a": 4.647, "c": 14.637}, "sites": [["In", "3a", 0, 0, 0], ["Al", "3b", 0, 0, 0.5], ["B", "6c", 0, 0, 0.2421], ["O", "18f", 0.0233, 0.387, 0.9103]], "relaxed_in": "r²SCAN", "starting_structure": "a calculated one, made by putting other elements into a structure from the Materials Project or the Crystallography Open Database and relaxing it with the learned potential PET-OMat"}, "ground_state": {"method": "r²SCAN", "program": "dft", "energy_above_hull_meV_per_atom": 0, "magnetic_order": "none"}, "run_times": {"this_property": ["HSE06 single point (10 atoms, 25 k-points): 4 s on 16 vCPUs (Intel Xeon).", "HSE06 DFPT permittivity and Born charges with their ground state (10 atoms, 25 k-points, further k-points of its own for the field's response): 18 s on 16 vCPUs (Intel Xeon).", "Together these used 5.9 vCPU-minutes."]}}